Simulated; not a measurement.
{"formula": "Bi4Si3O12", "space_group": "I-43d", "property": "the elastic constants, and the bulk, shear and Young's moduli", "method": {"name": "small strains, starting from the crystal as relaxed in rVV10", "program": "VASP 6.6.1", "run_in": "rVV10", "as_run": ["VASP strained the relaxed crystal, in rVV10."], "in_general": "The cell is strained slightly along each independent direction, its atoms are relaxed, and the elastic constants are read from the stresses, in the ground state's own method and magnetic order. The moduli are Hill's means for a dense polycrystal at 0 K. They say how a perfect crystal gives at first, and nothing of when it yields or breaks. Our DFT code, VASP or ABINIT gives the forces and stresses, and our own scripts fit the constants to them. Outside our DFT code they also relax the atoms, and they correct VASP's stress for its cutoff."}, "notes": ["VASP strained the relaxed crystal, in rVV10."], "structure": {"cell": {"a": 10.396}, "sites": [["Bi", "16c", 0.0811, 0.0811, 0.0811], ["Si", "12a", 0.375, 0, 0.25], ["O", "48e", 0.0391, 0.1195, 0.6906]], "relaxed_in": "rVV10", "starting_structure": "a measured one from the Crystallography Open Database"}, "values": {"bulk_modulus_in_GPa": 69, "shear_modulus_in_GPa": 52, "Young's_modulus_in_GPa": 124}, "notes_on_the_results": {"notes": ["Elastic constants in GPa (atoms relaxed under strains of about 1%): C₁₁ = 145, C₁₂ = 30.8, C₄₄ = 48.1.", "A polycrystal, by Hill's mean: bulk modulus 69.0 GPa, shear modulus 51.6 GPa, Young's modulus 124 GPa, Poisson's ratio 0.20."]}, "run_times": {"this_calculation": ["The learned potential PET-OMat, finite-difference Hessian to precondition DFT's relaxation, 3 runs (38 atoms): 6 to 8 s each on 4 vCPUs (AMD EPYC), summing to 22 s.", "VASP, rVV10 relaxation in a fixed cell for the elastic constants, 3 runs (38 atoms, 32 k-points): from 7.0 min (2 steps) to 62 min (4 steps) on 32 vCPUs, summing to 78 min.", "Together these used 42 vCPU-hours."]}}